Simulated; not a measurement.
{"formula": "ScAl2", "space_group": "Cmmm", "property": "Bader charges", "method": {"name": "r²SCAN, with Bader's analysis of the density", "program": "our DFT code", "known_error": "In our tests on over 100 crystals, our DFT code's and VASP's mean charges of an element differed by 0.01 e in the median, and by about 0.3 e at most, in perchlorates, where our DFT code's match a calculation with all the electrons."}, "notes": ["Sites are numbered by element in the order of the structure's list, and are given only where an element's atoms differ by 0.05 e or more.", "A Bader charge is not an oxidation state: in a salt it's usually smaller, and in an alloy it also counts how the atoms share the space.", "Our own script averages the atoms' charges, and gives any maximum of the density on a bond between two like atoms of a non-metal or metalloid to those atoms.", "Electrons between the atoms, as in an electride, count as an atom's unless the density has a maximum there."], "structure": {"cell": {"a": 4.129, "b": 12.606, "c": 4.157}, "sites": [["Sc", "4i", 0, 0.3438, 0], ["Al", "2a", 0, 0, 0], ["Al", "2c", 0.5, 0, 0.5], ["Al", "4j", 0, 0.1705, 0.5]], "relaxed_in": "r²SCAN", "starting_structure": "a calculated one from the Alexandria database"}, "values": {"mean_charges_e": {"Sc": 1.28, "Al": -0.64}, "charges_of_unlike_sites_e": {"Al1": -0.49, "Al2": -0.53, "Al3": -0.77}, "mean_basin_volumes_Å3": {"Sc": 12.0, "Al": 21.0}}, "ground_state": {"method": "r²SCAN", "program": "our DFT code", "energy_above_hull_meV_per_atom": 69, "magnetic_order": "none"}, "notes_on_the_results": {"notes": ["The remaining notes are on the crystal's structure and ground state.", "The crystal lies 69 meV per atom above another structure of this formula, one from the Materials Project in space group Fd-3m."]}, "run_times": {"this_property": ["Our DFT code, r²SCAN single point with Bader charges (6 atoms, 768 k-points): 17 s on 4 vCPUs (Intel Xeon)."]}}